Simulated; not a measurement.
{"material": "amorphous SiO₂/largely crystalline HfO₂ with an oxide layer of 50% Ga and 50% Li", "family": "dipole layers between amorphous silica and largely crystalline hafnia", "design": {"dopant": "Li", "codopant": "Ga", "share": 50}, "added_cations_1e14_per_cm2": {"Ga": 3.63, "Li": 3.63}, "method": "Learned potentials made this structure. NEP89 quenched the two films, and PET-MAD relaxed them, and then, with every mass set to 25 u, melted the middle of the stack at 5000 K, held it at 3200 K for 4.5 ps, cooled it to 1400 K in 9 ps and then to 100 K, and relaxed it. r²SCAN at 500 eV (PAW, Γ point, dipole correction) then relaxed it for up to 12 steps, towards 0.12 eV/Å. Atoms tagged 0 stayed where the potentials put them, and those tagged 2 moved as one body. The undoped stacks' and crystalline oxides' values were calculated beforehand in the DFT code, with the same PAW files. A threshold shift is the vacuum step of a blank, which is the same stack with a layer of HfO₂, less this stack's.", "check_against_measurements": "This method missed its check: for six elements, differences between mean shifts were 0.32 V off, where 0.25 was allowed and predicting no change gives 0.44. That supports a large change's direction, and not its size. The other quantities are unchecked. No measured shift was compared for Ga. No measured shift was compared for Li.", "limits": "There is no silicon channel, gate metal or fixed charge, and the layer was put at the interface by hand. The potentials have no explicit long-range electrostatics. PET-MAD's energies favour large dipoles more than r²SCAN's do, so it probably exaggerates differences between layers. The slab's free faces can set its gap. The melt's height is fixed by an assumed volume for each oxide, which the added thickness mostly repeats.", "note": "This is one small glass. Its step scatters from glass to glass by 0.6 to 1.2 V, depending on the layer, so only the mean of many is a prediction. A state's shares are as the DFT code divides it among the atoms, and another division would give other shares.", "zero_of_the_shifts": "The blank only adds HfO₂ to HfO₂, which should shift nothing, yet its vacuum step lies 0.26 ± 0.05 V from that of the stack with no layer, for an unknown cause. So the zero of these shifts is unsure by about that much, and those from the blank were mostly more negative than the measured ones.", "threshold_shift_of_all_cells_V": {"mean": -0.603, "standard_error": 0.082, "cells": 127, "mean_from_the_stack_with_no_layer": -0.336}, "r2SCAN": {"vacuum_step_hafnia_less_silica_eV": -0.503, "slab_gap_eV": 3.252, "highest_filled_state_shares": {"Si": 0.05, "O": 0.93, "Hf": 0.0, "Ga": 0.0, "Li": 0.01}, "lowest_empty_state_shares": {"Si": 0.0, "O": 0.44, "Hf": 0.56, "Ga": 0.0, "Li": 0.0}, "threshold_shift_V": 0.106, "largest_force_left_eV_per_angstrom": 0.088, "dopants": {"Ga": {"effective_coordination_number": 4.25, "oxygen_bond_angstrom": 1.88, "share_of_its_oxygens_on_Si": 0.29, "share_of_its_oxygens_on_Hf": 0.79}, "Li": {"effective_coordination_number": 3.23, "oxygen_bond_angstrom": 1.943, "share_of_its_oxygens_on_Si": 0.79, "share_of_its_oxygens_on_Hf": 0.5}}, "Si_O_Si_bridges": 41, "oxygens_on_one_Si": 15, "O_O_bonds": 0}, "structure_from_the_learned_potentials": {"cell_angstrom": [10.5, 10.5, 29.0], "elements": "Si O O Si Si Si Si O O Si Si O Si O O O O O O Si O O Si O O O O Si O Si O Si O O O O O O Si O O O Si O Si O Si Si O Si O Si Si O O Si O O O O O O O Si O Si O O O O O O O O O O Hf O O O O O O Hf Hf O Hf Hf Hf Hf O Hf O O Hf Hf Hf O O O O O O Hf Hf O O O O O O O Hf O O Hf O O O O O Hf O Hf O O O O O O O Hf O Hf O Hf Hf O O O Hf O Hf Hf Ga Ga O Li Ga Li O Ga O O O O Li O O Li", "tags": "1110011111001010100011011001101010001010101110000111001010011011011101011112112112111111121112112111212211211121221112212111221212211211211122111111111111111111", "positions_angstrom": [[9.772, 2.61, 11.761], [5.013, 5.006, 10.582], [2.918, 7.968, 11.29], [3.596, 3.694, 6.674], [5.059, 10.08, 8.494], [7.449, 5.86, 14.169], [2.592, 6.581, 12.043], [0.473, 0.823, 13.645], [2.386, 9.177, 17.36], [0.466, 6.647, 17.305], [6.963, 6.134, 8.262], [6.933, 4.547, 8.552], [9.258, 10.108, 11.158], [4.485, 0.013, 5.284], [3.905, 1.186, 15.666], [4.47, 0.942, 7.798], [10.423, 4.391, 11.507], [0.477, 1.61, 7.941], [4.698, 9.013, 7.347], [1.615, 8.083, 7.133], [7.18, 4.72, 15.337], [10.35, 5.882, 9.365], [4.222, 6.594, 6.627], [9.663, 3.019, 13.375], [8.317, 3.372, 10.842], [10.227, 4.294, 7.284], [6.672, 10.283, 8.661], [3.484, 9.485, 11.259], [8.905, 1.133, 11.695], [5.058, 1.201, 6.281], [9.037, 5.719, 13.897], [3.952, 9.093, 5.883], [9.91, 10.358, 9.713], [4.401, 7.62, 5.347], [2.312, 8.982, 5.924], [0.42, 6.954, 7.061], [1.485, 6.495, 13.224], [8.428, 6.353, 7.559], [4.475, 3.606, 9.835], [5.656, 6.439, 7.37], [10.313, 9.354, 12.131], [4.059, 3.789, 8.222], [1.094, 10.093, 12.835], [3.387, 2.834, 10.779], [7.335, 3.268, 9.512], [4.502, 2.638, 5.83], [7.608, 0.792, 7.762], [0.862, 3.185, 7.758], [8.03, 2.126, 8.633], [7.481, 7.658, 10.85], [0.824, 2.117, 11.352], [0.82, 4.918, 10.209], [9.959, 5.845, 7.8], [2.048, 3.235, 6.658], [7.851, 9.261, 11.104], [10.395, 0.1, 8.195], [6.925, 7.311, 9.36], [1.39, 3.783, 9.185], [3.802, 5.15, 6.026], [4.252, 9.795, 9.857], [2.134, 10.382, 11.522], [8.996, 0.065, 7.333], [3.091, 1.563, 13.187], [5.391, 5.876, 11.928], [0.916, 9.347, 7.934], [2.334, 2.443, 11.99], [5.868, 2.705, 10.003], [3.997, 6.072, 12.703], [6.688, 1.162, 6.446], [2.114, 5.634, 10.811], [2.917, 7.122, 7.542], [8.603, 6.726, 11.35], [3.293, 8.125, 20.09], [2.003, 0.84, 19.486], [6.416, 1.799, 18.866], [6.778, 0.324, 23.716], [8.085, 4.714, 17.239], [3.843, 5.638, 19.078], [8.708, 6.1, 22.076], [0.97, 1.488, 16.165], [5.995, 9.863, 14.679], [9.972, 4.06, 21.335], [2.803, 3.036, 17.091], [0.738, 3.366, 17.234], [0.354, 4.85, 13.617], [9.962, 7.792, 16.761], [3.878, 10.136, 14.323], [5.826, 6.21, 18.835], [0.299, 2.496, 20.396], [5.305, 5.9, 22.585], [6.898, 9.138, 17.121], [5.624, 2.409, 20.783], [1.235, 3.884, 19.195], [3.618, 9.492, 22.544], [6.203, 10.129, 18.888], [10.451, 6.029, 20.683], [7.644, 7.678, 21.37], [4.495, 0.25, 18.147], [1.109, 4.044, 15.291], [8.714, 0.608, 15.796], [6.69, 4.902, 23.56], [6.146, 4.509, 17.921], [0.41, 7.601, 21.84], [5.538, 9.943, 22.525], [2.991, 7.493, 18.187], [6.612, 8.322, 19.696], [7.452, 2.767, 21.626], [6.303, 6.072, 20.827], [4.431, 3.835, 14.911], [4.909, 7.434, 17.504], [2.03, 2.563, 21.46], [6.476, 2.096, 16.371], [2.782, 0.635, 21.288], [6.103, 7.971, 22.696], [4.106, 2.685, 19.475], [8.632, 8.469, 18.05], [9.173, 7.663, 19.94], [6.423, 0.356, 20.908], [4.664, 4.187, 21.562], [0.922, 6.817, 18.883], [3.551, 6.632, 23.088], [3.023, 4.27, 20.264], [6.554, 5.18, 12.894], [8.298, 1.769, 17.779], [8.586, 9.358, 21.987], [9.93, 0.892, 21.431], [10.326, 1.778, 18.455], [8.942, 2.487, 23.665], [10.164, 5.232, 17.263], [1.878, 5.726, 21.053], [4.498, 1.378, 22.112], [4.634, 2.106, 17.511], [4.101, 8.336, 15.11], [8.22, 1.016, 22.546], [2.032, 9.297, 13.89], [10.236, 9.381, 20.806], [8.344, 4.143, 22.761], [9.261, 3.037, 16.318], [10.467, 9.522, 18.792], [8.492, 3.514, 18.748], [2.501, 7.759, 21.843], [1.496, 9.69, 21.592], [1.261, 0.166, 17.796], [2.804, 2.808, 14.894], [5.765, 8.244, 15.896], [9.977, 1.696, 14.912], [7.742, 6.57, 17.938], [7.002, 1.778, 11.908], [7.056, 0.743, 15.037], [8.543, 5.066, 11.792], [6.029, 7.368, 11.672], [6.116, 3.291, 14.806], [8.22, 10.458, 18.718], [2.061, 3.717, 13.003], [1.903, 6.607, 16.59], [4.553, 9.745, 12.441], [2.332, 7.617, 14.938], [6.77, 2.01, 13.712], [6.836, 7.256, 14.655], [6.013, 8.629, 13.148]]}, "structure_after_r2SCAN": {"cell_angstrom": [10.5, 10.5, 29.0], "elements": "Si O O Si Si Si Si O O Si Si O Si O O O O O O Si O O Si O O O O Si O Si O Si O O O O O O Si O O O Si O Si O Si Si O Si O Si Si O O Si O O O O O O O Si O Si O O O O O O O O O O Hf O O O O O O Hf Hf O Hf Hf Hf Hf O Hf O O Hf Hf Hf O O O O O O Hf Hf O O O O O O O Hf O O Hf O O O O O Hf O Hf O O O O O O O Hf O Hf O Hf Hf O O O Hf O Hf Hf Ga Ga O Li Ga Li O Ga O O O O Li O O Li", "tags": "1110011111001010100011011001101010001010101110000111001010011011011101011112112112111111121112112111212211211121221112212111221212211211211122111111111111111111", "positions_angstrom": [[9.718, 2.631, 11.705], [4.993, 5.026, 10.53], [2.884, 7.985, 11.225], [3.596, 3.694, 6.674], [5.059, 10.08, 8.494], [7.401, 5.942, 14.065], [2.57, 6.604, 11.977], [0.384, 0.862, 13.534], [2.298, 9.267, 17.206], [0.369, 6.745, 17.145], [6.963, 6.134, 8.262], [6.933, 4.547, 8.552], [9.198, 10.127, 11.129], [4.485, 0.013, 5.284], [3.845, 1.266, 15.582], [4.47, 0.942, 7.798], [10.396, 4.437, 11.458], [0.477, 1.61, 7.941], [4.698, 9.013, 7.347], [1.615, 8.083, 7.133], [7.102, 4.812, 15.229], [10.348, 5.903, 9.356], [4.222, 6.594, 6.627], [9.61, 3.074, 13.305], [8.316, 3.393, 10.804], [10.227, 4.294, 7.284], [6.672, 10.283, 8.661], [3.416, 9.51, 11.204], [8.846, 1.156, 11.642], [5.058, 1.201, 6.281], [8.991, 5.786, 13.826], [3.952, 9.093, 5.883], [9.884, 10.354, 9.7], [4.401, 7.62, 5.347], [2.312, 8.982, 5.924], [0.42, 6.954, 7.061], [1.45, 6.54, 13.14], [8.428, 6.353, 7.559], [4.461, 3.61, 9.824], [5.656, 6.439, 7.37], [10.235, 9.356, 12.099], [4.059, 3.789, 8.222], [1.021, 10.118, 12.764], [3.368, 2.838, 10.751], [7.323, 3.27, 9.497], [4.502, 2.638, 5.83], [7.608, 0.792, 7.762], [0.862, 3.185, 7.758], [8.03, 2.126, 8.633], [7.427, 7.701, 10.815], [0.763, 2.149, 11.27], [0.82, 4.933, 10.183], [9.959, 5.845, 7.8], [2.048, 3.235, 6.658], [7.78, 9.302, 11.074], [10.395, 0.1, 8.195], [6.906, 7.339, 9.322], [1.39, 3.783, 9.185], [3.802, 5.15, 6.026], [4.21, 9.798, 9.818], [2.048, 10.385, 11.436], [8.996, 0.065, 7.333], [3.003, 1.576, 13.12], [5.352, 5.918, 11.86], [0.916, 9.347, 7.934], [2.267, 2.461, 11.922], [5.86, 2.712, 10.004], [3.967, 6.095, 12.648], [6.688, 1.162, 6.446], [2.13, 5.64, 10.751], [2.917, 7.122, 7.542], [8.544, 6.771, 11.323], [3.204, 8.211, 19.927], [1.913, 0.936, 19.334], [6.341, 1.898, 18.718], [6.689, 0.432, 23.558], [8.002, 4.803, 17.12], [3.754, 5.736, 18.922], [8.619, 6.209, 21.918], [0.921, 1.597, 16.023], [5.92, 9.955, 14.557], [9.883, 4.168, 21.176], [2.73, 3.143, 16.972], [0.659, 3.471, 17.106], [0.299, 4.921, 13.538], [9.868, 7.888, 16.59], [3.804, 10.209, 14.249], [5.735, 6.309, 18.685], [0.206, 2.606, 20.248], [5.216, 6.009, 22.427], [6.818, 9.255, 16.967], [5.534, 2.526, 20.63], [1.139, 3.997, 19.053], [3.529, 9.6, 22.386], [6.11, 10.218, 18.744], [10.362, 6.135, 20.533], [7.555, 7.787, 21.211], [4.39, 0.376, 18.07], [1.063, 4.148, 15.194], [8.653, 0.669, 15.702], [6.601, 5.01, 23.401], [6.059, 4.59, 17.798], [0.321, 7.71, 21.681], [5.449, 10.051, 22.367], [2.903, 7.575, 18.019], [6.513, 8.411, 19.539], [7.363, 2.875, 21.468], [6.213, 6.174, 20.668], [4.386, 3.876, 14.807], [4.831, 7.552, 17.367], [1.941, 2.672, 21.302], [6.424, 2.176, 16.238], [2.693, 0.744, 21.13], [6.014, 8.079, 22.538], [4.011, 2.792, 19.337], [8.552, 8.569, 17.89], [9.075, 7.767, 19.785], [6.334, 0.464, 20.75], [4.575, 4.296, 21.404], [0.818, 6.924, 18.721], [3.462, 6.74, 22.929], [2.931, 4.38, 20.122], [6.528, 5.228, 12.8], [8.228, 1.85, 17.652], [8.497, 9.466, 21.829], [9.841, 1.0, 21.273], [10.251, 1.861, 18.316], [8.853, 2.596, 23.507], [10.068, 5.333, 17.102], [1.789, 5.835, 20.895], [4.409, 1.486, 21.954], [4.57, 2.227, 17.386], [4.033, 8.391, 14.996], [8.131, 1.125, 22.388], [1.968, 9.349, 13.819], [10.145, 9.49, 20.65], [8.255, 4.252, 22.602], [9.186, 3.119, 16.189], [10.385, 9.608, 18.629], [8.434, 3.605, 18.62], [2.412, 7.868, 21.685], [1.407, 9.799, 21.434], [1.182, 0.256, 17.649], [2.739, 2.88, 14.802], [5.7, 8.327, 15.756], [9.91, 1.757, 14.803], [7.654, 6.666, 17.796], [6.926, 1.757, 11.812], [6.998, 0.815, 14.931], [8.506, 5.098, 11.722], [5.961, 7.418, 11.599], [6.079, 3.364, 14.678], [8.132, 10.542, 18.595], [1.996, 3.742, 12.922], [1.811, 6.685, 16.436], [4.48, 9.805, 12.373], [2.273, 7.666, 14.787], [6.733, 2.078, 13.594], [6.783, 7.346, 14.518], [5.983, 8.742, 13.028]]}, "run_times": ["melt and quench of 2 cells with the learned potential PET-MAD, 64 runs (160 atoms): 3,092 to 6,317 s each on 4 vCPUs (AMD EPYC, Intel Xeon).", "r²SCAN relaxation, 128 runs (160 atoms): 94 to 675 s each on 16 vCPUs (AMD EPYC, Intel Xeon).", "HSE06 single point, 4 runs (160 atoms): 408 to 799 s each on 16 vCPUs (AMD EPYC, Intel Xeon)."]}